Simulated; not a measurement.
{"formula": "Ni5Zn2Sn", "space_group": "I4/mmm", "property": "orbital make-up of the electronic states", "method": {"name": "r²SCAN, with Löwdin's projections of the states", "program": "our DFT code", "known_error": "In our tests on 61 crystals, our DFT code and VASP agreed within 0.05 eV on a centre and 1 point on a share nine times in ten, but another choice of orbitals often changes a share by 10 to 60% of itself, and typically moves a centre by 0.1 eV, or by 0.3 for an early metal's d and 0.7 for a metal's p."}, "notes": ["Our DFT code projects the states on free atoms' orbitals, made orthogonal by Löwdin's method, and our own script averages over energy, so counts and shares are approximate.", "A shell's centre is the mean energy of the middle 80% of its filled states, over all its element's atoms, and its marks are the means around their 10% and 90% points. Its count includes its share of the bonds, so a formally empty shell has one too.", "In our tests against measurement (in arXiv:1505.05245 and arXiv:2007.11150), r²SCAN put the d states of Zn and Cd 1.6 to 3.2 eV too high.", "Energies are from the Fermi level, and states are counted down to −12 eV, or −17 for Zn 3d, Sn 5s and Sn 5p. A shell may have gaps between its marks, so its centre is a mean and needn't be a level. Weight in a distant band can pull a mark far out, and the centre too.", "Densities of states are of both spins, and are converged to about 5%, except beside narrow peaks and in dips. Those at the Fermi level are averaged over about 0.1 eV, so beside a steep edge they take in its tail.", "The rest of the states lies in shells that aren't named, such as most elements' outer s, or in no orbital, as between the atoms. Most metals' empty p shells aren't projected on, so their neighbours' counts and shares take in part of that weight.", "These states are calculated without spin–orbit coupling, which would split Sn 5p."], "structure": {"cell": {"a": 3.778, "c": 13.522}, "sites": [["Ni", "2a", 0, 0, 0], ["Ni", "8g", 0, 0.5, 0.1312], ["Zn", "4e", 0, 0, 0.2475], ["Sn", "2b", 0, 0, 0.5]], "relaxed_in": "r²SCAN", "starting_structure": "a calculated one from the Alexandria database"}, "values": {"filled_shells": {"Ni 3d": {"electrons_per_atom": 9.0, "centre_eV": -1.77, "lower_mark_eV": -3.4, "upper_mark_eV": -0.6}, "Zn 3d": {"electrons_per_atom": 10.0, "centre_eV": -7.49, "lower_mark_eV": -8.0, "upper_mark_eV": -6.8}, "Sn 5s": {"electrons_per_atom": 1.4, "centre_eV": -8.72, "lower_mark_eV": -10.7, "upper_mark_eV": -4.0}, "Sn 5p": {"electrons_per_atom": 3.1, "centre_eV": -4.48, "lower_mark_eV": -7.2, "upper_mark_eV": -2.0}}, "states_at_the_fermi_level_per_eV_per_atom": 0.46, "mean_states_per_eV_per_atom_in_ranges_from_the_fermi_level": {"−1.5 to 0 eV": 1.82, "−0.3 to 0 eV": 0.74, "0 to 0.3 eV": 0.42, "0 to 1.5 eV": 0.38}, "shares_at_the_fermi_level_percent": {"Ni 3d": 72, "Sn 5p": 8, "Sn 5s": 1, "Zn 3d": 1, "the rest": 18}, "states_at_the_fermi_level_per_eV_per_atom_of_its_element": {"Ni 3d": 0.53, "Zn 3d": 0.013, "Sn 5s": 0.053, "Sn 5p": 0.28}}, "ground_state": {"method": "r²SCAN", "program": "our DFT code", "energy_above_hull_meV_per_atom": 22, "magnetic_order": "none"}, "notes_on_the_results": {"notes": ["Within 1.5 eV of the Fermi level the density of states, per eV and atom and averaged over about 0.1 eV, is highest (3.32) at −1.25 eV. It stays above half of that from −1.53 to −0.78 eV, which reaches beyond those 1.5 eV. Within 1.5 eV of the Fermi level it is lowest (0.27) at the upper end of that range."]}, "run_times": {"this_property": ["Our DFT code, r²SCAN single point with density of states (8 atoms, 10×10×10 k-mesh, 18×18×18 k-mesh for the density of states): 24 s on 16 vCPUs (AMD EPYC)."]}}